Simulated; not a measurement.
{"formula": "CaLa2TiO6", "space_group": "P2_1/c", "property": "infrared spectrum", "method": {"name": "r²SCAN, from the harmonic vibrations at Γ and the Born charges", "program": "dft", "known_error": "In our tests of r²SCAN on 200 measured infrared and Raman lines of 41 crystals, half of the frequencies were within 1.6% and nine in ten within 7%, soft ones worst, but no intensity was compared with a measurement."}, "notes": ["By symmetry, the optical modes are 12Ag + 12Bg, seen in Raman spectra alone; and 17Au + 16Bu, seen in infrared spectra alone.", "Only a few kinds of bond are examined in naming a mode's motion, so it may also stretch others.", "The lines are at their harmonic, transverse frequencies. Stability away from Γ wasn't calculated. Intensities are areas, averaged over directions and for a mole of the formula as it's written. A relative one has the largest as 100, and is null where symmetry forbids the line. Brackets give the direction of the field that is absorbed. Only the main shares of the kinetic energy are given.", "The remaining notes are on the crystal's structure and ground state.", "In a wide-gap oxide of Ti, V, Nb, Ta, Mo or W, the gap in r²SCAN is typically 0 to 15% below the measured edge of absorption, by our tests."], "values": {"infrared_active_lines": 33, "strongest_line_cm-1": 346, "its_intensity_km_per_mol": 1419, "total_intensity_km_per_mol": 11797, "highest_polar_longitudinal_frequency_cm-1": 654, "lines": [{"frequency_cm-1": 84, "symmetry": "Au (∥ b)", "relative_intensity": 0, "raman_active": false, "kinetic_energy": "La 82%"}, {"frequency_cm-1": 89, "symmetry": "Bu (⊥ b)", "relative_intensity": 7, "raman_active": false, "kinetic_energy": "La 82%"}, {"frequency_cm-1": 89, "symmetry": "Au (∥ b)", "relative_intensity": 0, "raman_active": false, "kinetic_energy": "La 86%"}, {"frequency_cm-1": 98, "symmetry": "Ag", "relative_intensity": null, "raman_active": true, "kinetic_energy": "La 93%"}, {"frequency_cm-1": 103, "symmetry": "Bg", "relative_intensity": null, "raman_active": true, "kinetic_energy": "La 89%"}, {"frequency_cm-1": 119, "symmetry": "Ag", "relative_intensity": null, "raman_active": true, "kinetic_energy": "La 65%, O 35%", "motion": "stretches La–O"}, {"frequency_cm-1": 119, "symmetry": "Ag", "relative_intensity": null, "raman_active": true, "kinetic_energy": "La 92%"}, {"frequency_cm-1": 129, "symmetry": "Bu (⊥ b)", "relative_intensity": 51, "raman_active": false, "kinetic_energy": "O 62%, La 23%", "motion": "shifts TiO₆ groups"}, {"frequency_cm-1": 135, "symmetry": "Bg", "relative_intensity": null, "raman_active": true, "kinetic_energy": "La 75%, O 25%"}, {"frequency_cm-1": 148, "symmetry": "Bg", "relative_intensity": null, "raman_active": true, "kinetic_energy": "La 95%"}, {"frequency_cm-1": 149, "symmetry": "Au (∥ b)", "relative_intensity": 16, "raman_active": false, "kinetic_energy": "O 63%", "motion": "stretches La–O"}, {"frequency_cm-1": 154, "symmetry": "Bu (⊥ b)", "relative_intensity": 76, "raman_active": false, "kinetic_energy": "O 56%, La 31%", "motion": "stretches La–O"}, {"frequency_cm-1": 166, "symmetry": "Au (∥ b)", "relative_intensity": 61, "raman_active": false, "kinetic_energy": "O 44%, La 30%, Ti 17%", "motion": "stretches La–O"}, {"frequency_cm-1": 173, "symmetry": "Bu (⊥ b)", "relative_intensity": 7, "raman_active": false, "kinetic_energy": "Ca 34%, Ti 30%, O 23%"}, {"frequency_cm-1": 178, "symmetry": "Bg", "relative_intensity": null, "raman_active": true, "kinetic_energy": "O 78%, La 22%", "motion": "turns TiO₆ groups"}, {"frequency_cm-1": 183, "symmetry": "Au (∥ b)", "relative_intensity": 3, "raman_active": false, "kinetic_energy": "Ti 40%, O 38%, Ca 18%"}, {"frequency_cm-1": 199, "symmetry": "Ag", "relative_intensity": null, "raman_active": true, "kinetic_energy": "O 64%, La 36%", "motion": "turns TiO₆ groups"}, {"frequency_cm-1": 217, "symmetry": "Au (∥ b)", "relative_intensity": 28, "raman_active": false, "kinetic_energy": "O 44%, Ca 39%"}, {"frequency_cm-1": 233, "symmetry": "Ag", "relative_intensity": null, "raman_active": true, "kinetic_energy": "O 90%", "motion": "turns TiO₆ groups"}, {"frequency_cm-1": 234, "symmetry": "Bg", "relative_intensity": null, "raman_active": true, "kinetic_energy": "O 97%", "motion": "turns TiO₆ groups"}, {"frequency_cm-1": 238, "symmetry": "Au (∥ b)", "relative_intensity": 0, "raman_active": false, "kinetic_energy": "Ca 46%, O 46%"}, {"frequency_cm-1": 251, "symmetry": "Bu (⊥ b)", "relative_intensity": 44, "raman_active": false, "kinetic_energy": "O 60%, Ca 25%", "motion": "stretches La–O"}, {"frequency_cm-1": 254, "symmetry": "Bu (⊥ b)", "relative_intensity": 27, "raman_active": false, "kinetic_energy": "Ca 43%, O 41%"}, {"frequency_cm-1": 271, "symmetry": "Au (∥ b)", "relative_intensity": 32, "raman_active": false, "kinetic_energy": "O 66%, Ca 25%", "motion": "bends TiO₆ groups"}, {"frequency_cm-1": 276, "symmetry": "Bu (⊥ b)", "relative_intensity": 36, "raman_active": false, "kinetic_energy": "Ca 60%, O 21%, Ti 18%"}, {"frequency_cm-1": 288, "symmetry": "Bg", "relative_intensity": null, "raman_active": true, "kinetic_energy": "O 89%", "motion": "turns TiO₆ groups"}, {"frequency_cm-1": 295, "symmetry": "Au (∥ b)", "relative_intensity": 0, "raman_active": false, "kinetic_energy": "O 54%, Ca 34%"}, {"frequency_cm-1": 306, "symmetry": "Bu (⊥ b)", "relative_intensity": 40, "raman_active": false, "kinetic_energy": "O 66%, Ca 30%", "motion": "stretches La–O"}, {"frequency_cm-1": 308, "symmetry": "Au (∥ b)", "relative_intensity": 16, "raman_active": false, "kinetic_energy": "Ca 50%, O 37%"}, {"frequency_cm-1": 312, "symmetry": "Ag", "relative_intensity": null, "raman_active": true, "kinetic_energy": "O 98%", "motion": "turns TiO₆ groups"}, {"frequency_cm-1": 316, "symmetry": "Bu (⊥ b)", "relative_intensity": 46, "raman_active": false, "kinetic_energy": "O 72%, Ca 20%", "motion": "bends TiO₆ groups"}, {"frequency_cm-1": 327, "symmetry": "Au (∥ b)", "relative_intensity": 1, "raman_active": false, "kinetic_energy": "O 53%, Ca 24%, Ti 23%", "motion": "stretches La–O"}, {"frequency_cm-1": 331, "symmetry": "Bu (⊥ b)", "relative_intensity": 42, "raman_active": false, "kinetic_energy": "Ti 52%, O 30%, Ca 16%"}, {"frequency_cm-1": 343, "symmetry": "Au (∥ b)", "relative_intensity": 70, "raman_active": false, "kinetic_energy": "Ti 55%, O 35%"}, {"frequency_cm-1": 346, "symmetry": "Bu (⊥ b)", "relative_intensity": 100, "raman_active": false, "kinetic_energy": "Ti 59%, O 24%"}, {"frequency_cm-1": 360, "symmetry": "Ag", "relative_intensity": null, "raman_active": true, "kinetic_energy": "O 99%", "motion": "bends TiO₆ groups"}, {"frequency_cm-1": 370, "symmetry": "Bg", "relative_intensity": null, "raman_active": true, "kinetic_energy": "O 98%", "motion": "bends TiO₆ groups"}, {"frequency_cm-1": 381, "symmetry": "Bu (⊥ b)", "relative_intensity": 24, "raman_active": false, "kinetic_energy": "Ti 41%, O 36%, Ca 18%"}, {"frequency_cm-1": 410, "symmetry": "Au (∥ b)", "relative_intensity": 28, "raman_active": false, "kinetic_energy": "Ti 44%, O 40%"}, {"frequency_cm-1": 416, "symmetry": "Ag", "relative_intensity": null, "raman_active": true, "kinetic_energy": "O 100%", "motion": "bends TiO₆ groups"}, {"frequency_cm-1": 419, "symmetry": "Ag", "relative_intensity": null, "raman_active": true, "kinetic_energy": "O 100%", "motion": "bends TiO₆ groups"}, {"frequency_cm-1": 420, "symmetry": "Bg", "relative_intensity": null, "raman_active": true, "kinetic_energy": "O 100%", "motion": "bends TiO₆ groups"}, {"frequency_cm-1": 432, "symmetry": "Bu (⊥ b)", "relative_intensity": 4, "raman_active": false, "kinetic_energy": "O 81%"}, {"frequency_cm-1": 443, "symmetry": "Au (∥ b)", "relative_intensity": 2, "raman_active": false, "kinetic_energy": "O 92%"}, {"frequency_cm-1": 451, "symmetry": "Ag", "relative_intensity": null, "raman_active": true, "kinetic_energy": "O 100%", "motion": "stretches Ti–O antisymmetrically"}, {"frequency_cm-1": 454, "symmetry": "Au (∥ b)", "relative_intensity": 10, "raman_active": false, "kinetic_energy": "O 94%", "motion": "bends TiO₆ groups"}, {"frequency_cm-1": 461, "symmetry": "Bg", "relative_intensity": null, "raman_active": true, "kinetic_energy": "O 100%", "motion": "stretches Ti–O antisymmetrically"}, {"frequency_cm-1": 464, "symmetry": "Bu (⊥ b)", "relative_intensity": 15, "raman_active": false, "kinetic_energy": "O 94%", "motion": "bends TiO₆ groups"}, {"frequency_cm-1": 471, "symmetry": "Bu (⊥ b)", "relative_intensity": 12, "raman_active": false, "kinetic_energy": "O 96%", "motion": "bends TiO₆ groups"}, {"frequency_cm-1": 476, "symmetry": "Ag", "relative_intensity": null, "raman_active": true, "kinetic_energy": "O 100%", "motion": "stretches Ti–O antisymmetrically"}, {"frequency_cm-1": 483, "symmetry": "Au (∥ b)", "relative_intensity": 13, "raman_active": false, "kinetic_energy": "O 93%"}, {"frequency_cm-1": 503, "symmetry": "Bu (⊥ b)", "relative_intensity": 20, "raman_active": false, "kinetic_energy": "O 92%", "motion": "bends TiO₆ groups"}, {"frequency_cm-1": 508, "symmetry": "Bg", "relative_intensity": null, "raman_active": true, "kinetic_energy": "O 100%", "motion": "bends TiO₆ groups"}, {"frequency_cm-1": 540, "symmetry": "Au (∥ b)", "relative_intensity": 1, "raman_active": false, "kinetic_energy": "O 69%, Ti 26%"}, {"frequency_cm-1": 568, "symmetry": "Bg", "relative_intensity": null, "raman_active": true, "kinetic_energy": "O 98%", "motion": "stretches Ti–O antisymmetrically"}, {"frequency_cm-1": 672, "symmetry": "Bg", "relative_intensity": null, "raman_active": true, "kinetic_energy": "O 99%", "motion": "stretches Ti–O symmetrically"}, {"frequency_cm-1": 672, "symmetry": "Ag", "relative_intensity": null, "raman_active": true, "kinetic_energy": "O 100%", "motion": "stretches Ti–O symmetrically"}]}, "structure": {"cell": {"a": 5.677, "b": 5.876, "c": 9.906, "beta": 124.73}, "sites": [["Ca", "2a", 0, 0, 0], ["La", "4e", 0.2616, 0.0514, 0.7481], ["Ti", "2d", 0.5, 0, 0.5], ["O", "4e", 0.164, 0.0421, 0.2707], ["O", "4e", 0.2713, 0.6818, 0.0517], ["O", "4e", 0.3837, 0.2202, 0.0619]], "relaxed_in": "r²SCAN", "starting_structure": "a calculated one from the Alexandria database"}, "ground_state": {"method": "r²SCAN", "program": "dft", "energy_above_hull_meV_per_atom": 6, "magnetic_order": "none"}, "notes_on_the_results": {"notes": ["The Born charges, as means over directions and each element's atoms, are 2.70 for Ca, 4.19 for La, 5.35 for Ti and −2.74 for O. A line's dipole needn't follow from the mean Born charges, since their principal values run from −3.86 to −1.89 for O."]}, "run_times": {"this_property": ["r²SCAN DFPT Γ-point phonons, permittivity and Born charges with their ground state (20 atoms, 36 k-points, further k-points of its own for the field's response): 42 s on 16 vCPUs (AMD EPYC)."]}}